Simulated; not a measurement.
{"formula": "Sr4BiI5", "space_group": "C2/m", "property": "point defect", "of": {"defect": "Sr vacancy", "site": ["Sr", "4i", 0.1651, 0, 0.1063]}, "method": {"name": "r²SCAN+rVV10 supercell at one k-point, searched from several starting structures in PBEsol, corrected for its size, and set against HSE06's band edges", "program": "VASP 6.6.1, with our DFT code for the band edges and the permittivity, and pydefect 0.10.1 for the correction", "known_error": "This sort of defect wasn't checked systematically, but donors' levels deeper than 0.1 eV were 0.4 eV from measured ones on average, and anion vacancies' 0.6 eV, and localised holes were up to 0.8 eV too deep; formation energies were 0.5 eV off for Schottky and Frenkel pairs, nearly all in halides, and a like calculation of neutral oxygen vacancies was 0.8 eV off."}, "notes": ["Charges from +2 to −2 were calculated, in a supercell of 50 atoms whose images lie 12.5 Å apart. There, at one mean-value k-point, away from Γ, VASP relaxed 35 defect structures with PBEsol, and then, with r²SCAN+rVV10, the best at each charge that the defect held. A relaxation stops, often at its first step in the second functional, once it is predicted to gain under 4 meV more in the first or 8 meV in the second, and that gain is counted. One that runs out of steps may have up to 50 meV left. The size correction (after Kumagai and Oba) uses a static permittivity of 6.2 to 8.0 by axis. Of two sites it is on the one that is lowest at a charge of −2, by 0.14 eV in PBEsol. Its other charges were started only there, and on another site its levels may differ.", "The remaining notes are on the crystal's structure and ground state.", "Without spin–orbit coupling, the gap in r²SCAN+rVV10 of a compound of Pb, Bi or Po can be far wider than the real one, as it is in PbTe and Bi₂Te₃.", "With spin–orbit coupling a gap in r²SCAN+rVV10 is usually too narrow, so it needn't be nearer the real one than the gap without."], "caution": "Some of these results are doubtful; see the notes after them.", "structure": {"cell": {"a": 20.584, "b": 4.78, "c": 9.294, "beta": 106.03}, "sites": [["Sr", "4i", 0.1651, 0, 0.1063], ["Sr", "4i", 0.4955, 0, 0.7559], ["Bi", "2a", 0, 0, 0], ["I", "2c", 0, 0, 0.5], ["I", "4i", 0.3322, 0, 0.1509], ["I", "4i", 0.3278, 0, 0.6485]], "relaxed_in": "r²SCAN+rVV10", "starting_structure": "a calculated one from the Open Quantum Materials Database"}, "values": {"host_band_gap_eV": 1.99, "stable_charges": [0, -1, -2], "further_charges_may_be_stable": true, "transition_levels": [{"charges": "0/-1", "above_valence_band_eV": null, "below_conduction_band_eV": null}, {"charges": "-1/-2", "above_valence_band_eV": 1.09, "below_conduction_band_eV": 0.9, "kind": "hole localised at the defect"}], "formation_energy_with_fermi_level_at_valence_band_top_eV": {"0": null, "-1": 2.43, "-2": 3.52}, "formation_energy_with_fermi_level_in_mid_gap_eV": 1.44, "growth_for_these_energies": {"favours_the_defect": "most", "chemical_potentials_from_elements_at_0_K_eV": {"Sr": -1.92}, "in_equilibrium_with": ["the phases into which the crystal would decompose, in its place", "solid SrI₂ from the Materials Project", "solid Sr₃BiI₃ from Alexandria", "solid SrBiI from Alexandria"]}, "opposite_growth": {"chemical_potentials_from_elements_at_0_K_eV": {"Sr": 0.0}, "in_equilibrium_with": ["the phases into which the crystal would decompose, in its place", "elemental Sr"], "adds_to_formation_energy_eV": 1.92}, "unpaired_electrons": {"-1": 1, "-2": 0}, "capture_of_a_carrier": {"charge_before": -1, "captures": "electron", "zero_phonon_line_eV": 0.9, "relaxation_energy_eV": 0.38, "mean_phonon_energy_meV": 15, "huang_rhys_factor": 24.9, "classical_barrier_to_nonradiative_capture_eV": 0.18, "emission_peak_if_radiative_eV": 0.52, "emission_width_at_300_K_eV": 0.33}}, "ground_state": {"method": "r²SCAN+rVV10", "program": "our DFT code", "energy_above_hull_meV_per_atom": 7, "magnetic_order": "none"}, "repeats": [{"of": "the study of a defect", "report": ["Where the record gives no value, any figure that this repeat has for it isn't a value either.", "With r²SCAN+rVV10, our DFT code recomputed the charge states that are stable or nearly so, on VASP's structures, with its own PAW files and elemental energies. The conditions of growth, the permittivity and HSE06's shift of the band edges weren't recomputed. Our DFT code's orbitals weren't examined, so VASP's runs decide which states count, and which of them move with a band edge. VASP's values are in brackets. Counting from the valence-band top, it has (0/−1) not settled (not settled); (−1/−2) at 1.09 eV (1.09 eV). The defect's formation energy in mid-gap is 1.48 eV (1.44 eV), and its emission peaks at 0.50 eV (0.52 eV). The band is 0.34 eV wide (0.33 eV) at 300 K, but that keeps the phonons' energy from VASP's forces. The light is that of the transition that was picked from VASP's levels, and its relaxation is 0.39 eV (0.38 eV).", "The repeat doesn't remove any doubt that the notes give."], "run_times": {"this_calculation": ["Our DFT code, r²SCAN+rVV10 single point, 3 runs (1 k-point): from 51 s (50 atoms) to 83 s (49 atoms, charged cell) on 4 vCPUs (Intel Xeon), summing to 3.5 min.", "pydefect, finite-size charge corrections, 2 runs: 2 to 3 s each on 4 vCPUs (Intel Xeon).", "Our DFT code, r²SCAN+rVV10 single point with band energies, 2 runs (10 atoms, 48 k-points): 32 s (bands at 4 k-points) and 41 s (bands at 15 k-points) on 4 vCPUs (Intel Xeon).", "Our DFT code, r²SCAN+rVV10 single point with band energies (10 atoms, 48 k-points, bands at 26 k-points): 10 s on 16 vCPUs (Intel Xeon).", "Together these used 22 vCPU-minutes."]}}], "notes_on_the_results": {"notes": ["Aligned by the mean electrostatic potential, HSE06's valence-band top lies 0.19 eV below r²SCAN+rVV10's, and its conduction-band bottom 0.18 eV above r²SCAN+rVV10's, whose gap is 1.61 eV with the supercell's settings. These values leave out spin–orbit coupling, which narrows the ground state's gap by 0.28 eV. Unless it is said below, a deep level stays put while those edges move, so its depth changes by that edge's shift.", "The level (0/−1) isn't given: a further hole may well be held like the one before it, but this method can't show how deeply. At the level (−1/−2) the hole is localised on a single Bi (one with 5 Sr neighbours). Its energy is taken from the orbital that it empties, in the distorted cell with that orbital filled, since r²SCAN would spread it out, and moves with the valence-band top from r²SCAN to HSE06. It isn't known whether the defect can turn positive.", "At a charge of −2, its nearest Bi (at first 3.27 Å away) moves about 0.05 Å inwards, and its 5 nearest I (at first 3.28 to 3.39 Å away) move by up to 0.4 Å outwards. At a charge of −1 the defect has the localised hole. 78% of its orbital is on one Bi, with 8% on one Sr nearby. The Bi's 5 bonds to Sr, of 3.21 to 3.25 Å, lengthen by between 0.08 and 0.12 Å.", "These energies put the crystal 7 meV per atom above its competing phases of other formulas, which is within the functional's error, so it is taken as level with them, which narrows the chemical potentials' range or fixes them.", "At a charge of −1 the defect can capture an electron from the conduction-band bottom, which frees 0.90 eV. The atoms then move, by 4.4 amu^½ Å in mass-weighted distance, and give 0.38 eV to phonons, so the emission peaks at 0.52 eV. Of that relaxation, 0.16 eV is the correction for the cell's size, mostly for the ions' polarisation beyond it. The motion and its forces are only those within the cell. By the forces that set off that motion, the phonons' mean energy is 15 meV, and so the Huang–Rhys factor is 25. That makes the band 0.18 eV wide at half its height in the cold, and 0.33 eV at 300 K. The two states' parabolas cross 0.18 eV up, which is the classical barrier to capture without light. Any error in HSE06's gap passes into these energies. Stiff modes rule the phonons' mean energy, so the Huang–Rhys factor is a lower bound. In our tests in GaN, this method's emission peaks were 0.15 to 0.9 eV too low.", "At a charge of +2 and 0 at least one starting structure didn't settle, or rearranged the whole cell, and is left out. At a charge of 0 or above, the vacancy's holes can bond the anions around it in many ways. So further starting structures brought those anions together, or moved one towards the empty site. The most promising new structures, if any, were also relaxed in r²SCAN+rVV10, and count where it finds them clearly lower. A still lower one isn't ruled out.", "These further numbers aren't settled. A state at a charge of 0 isn't counted, since this method can't put a further, loosely held hole on the same footing as the trapped first one. If it is counted, then by r²SCAN+rVV10's own states, at +2, +1, 0, −1 and −2, without the trapped one, (0/−1) lies 0.17 eV above the valence-band top.", "These numbers aren't settled, and are only for information. With the Fermi level at the valence-band top, the formation energy came out at 2.28 eV or less at a charge of 0. A bound isn't a run's energy, but that of the next charge with a weakly bound carrier added.", "With the Fermi level at the valence-band top, the formation energy is 3.13 eV at a charge of +2. By these runs that charge is never stable, and in a larger cell the defect may not keep it.", "I₂ is taken as no richer than at 1000 K and 1 bar, and all else is at 0 K. With the Fermi level less than 0.23 eV below the conduction-band bottom its energy is below zero, so it would form until it had pushed the Fermi level back."]}, "run_times": {"this_property": ["Our DFT code, r²SCAN single point, 2 runs (10 atoms): 7 s (24 k-points) and 32 s (96 k-points) on 4 vCPUs.", "Our DFT code, r²SCAN single point with band energies (10 atoms, 24 k-points, bands at 74 k-points): 14 s on 16 vCPUs (Intel Xeon).", "Our DFT code, r²SCAN single point with band energies, 2 runs (10 atoms): 13 s (48 k-points, bands at 4 k-points) and 30 s (24 k-points, bands at 37 k-points) on 4 vCPUs (Intel Xeon).", "Our DFT code, HSE06 single point with band energies (10 atoms, 30 k-points, bands at 2 k-points): 2.5 min on 16 vCPUs (Intel Xeon).", "Our DFT code, r²SCAN DFPT Γ-point phonons, permittivity and Born charges with their ground state (10 atoms, 36 k-points, further k-points of its own for the field's response): 2.2 min on 16 vCPUs (Intel Xeon).", "pydefect, finite-size charge corrections, 31 runs: 1 to 8 s each on 4 vCPUs, summing to 74 s.", "Its runs, timed or not, include those on the perfect crystal, and any on an element, but not those behind its hull of competing phases."]}}